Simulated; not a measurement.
{"formula": "Ti3Nb", "space_group": "Amm2", "property": "orbital make-up of the electronic states", "method": {"name": "r²SCAN, with Löwdin's projections of the states", "program": "our DFT code", "known_error": "In our tests on 61 crystals, our DFT code and VASP agreed within 0.05 eV on a centre and 1 point on a share nine times in ten, but another choice of orbitals often changes a share by 10 to 60% of itself, and typically moves a centre by 0.1 eV, or by 0.3 for an early metal's d and 0.7 for a metal's p."}, "notes": ["Our DFT code projects the states on free atoms' orbitals, made orthogonal by Löwdin's method, and our own script averages over energy, so counts and shares are approximate.", "A shell's centre is the mean energy of the middle 80% of its filled states, over all its element's atoms, and its marks are the means around their 10% and 90% points. Its count includes its share of the bonds, so a formally empty shell has one too.", "Energies are from the Fermi level, and states are counted down to −17 eV. A shell may have gaps between its marks, so its centre is a mean and needn't be a level. Weight in a distant band can pull a mark far out, and the centre too.", "Densities of states are of both spins, and are converged to about 5%, except beside narrow peaks and in dips. Those at the Fermi level are averaged over about 0.1 eV, so beside a steep edge they take in its tail.", "The rest of the states lies in shells that aren't named, such as most elements' outer s, or in no orbital, as between the atoms. Most metals' empty p shells aren't projected on, so their neighbours' counts and shares take in part of that weight."], "caution": "The crystal's structure or ground state is in some doubt; see the notes after the results.", "values": {"filled_shells": {"Ti 3d": {"electrons_per_atom": 2.9, "centre_eV": -1.16, "lower_mark_eV": -2.5, "upper_mark_eV": -0.2}, "Nb 4d": {"electrons_per_atom": 4.4, "centre_eV": -1.68, "lower_mark_eV": -3.1, "upper_mark_eV": -0.4}}, "states_at_the_fermi_level_per_eV_per_atom": 1.15, "mean_states_per_eV_per_atom_in_ranges_from_the_fermi_level": {"−1.5 to 0 eV": 1.44, "−0.3 to 0 eV": 1.28, "0 to 0.3 eV": 1.33, "0 to 1.5 eV": 1.13}, "shares_at_the_fermi_level_percent": {"Ti 3d": 68, "Nb 4d": 19, "the rest": 13}, "states_at_the_fermi_level_per_eV_per_atom_of_its_element": {"Ti 3d": 1.04, "Nb 4d": 0.89}}, "structure": {"cell": {"a": 8.927, "b": 3.269, "c": 4.806}, "sites": [["Ti", "2a", 0, 0, 0], ["Ti", "4c", 0.2474, 0, 0.4082], ["Nb", "2b", 0.5, 0, 0.9682]], "relaxed_in": "r²SCAN", "starting_structure": "a calculated one from the Alexandria database"}, "ground_state": {"method": "r²SCAN", "program": "our DFT code", "energy_above_hull_meV_per_atom": 67, "magnetic_order": "antiferromagnetic"}, "notes_on_the_results": {"notes": ["Within 1.5 eV of the Fermi level the density of states, per eV and atom and averaged over about 0.1 eV, is highest (1.87) at −0.75 eV. It stays above half of that from −1.38 to +1.13 eV. Within 1.5 eV of the Fermi level it is lowest (0.58) at +1.30 eV.", "The remaining notes are on the crystal's structure and ground state.", "Learned potentials relaxed some other structures of this formula and put them higher, and DFT didn't calculate them, so one may still be lower.", "DFT often gives a metal weak moments that the real one lacks, so this one's may not be real."]}, "run_times": {"this_property": ["Our DFT code, r²SCAN single point with density of states (8 atoms, 352 k-points, 2,240-point k-mesh for the density of states, spin-polarised): 61 s on 16 vCPUs (AMD EPYC)."]}}